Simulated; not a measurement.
{"formula": "SrIn2(P2O7)2", "space_group": "C2/c", "property": "refractive index and optical absorption", "method": {"name": "r²SCAN by independent particles, moved to HSE06's gap, without excitons, local fields, phonons or spin–orbit coupling", "program": "dft", "known_error": "In our tests on 54 crystals with direct gaps over 1.2 eV, it missed the refractive index measured below the gap by 3% on average, while Abbe numbers were about a quarter too high, and absorption near the edge was often only half the measured."}, "notes": ["The remaining notes are on the crystal's structure and ground state.", "The gap in r²SCAN is typically 20 to 30% too narrow, by our tests."], "structure": {"cell": {"a": 16.398, "b": 6.59, "c": 10.183, "beta": 92.24}, "sites": [["Sr", "4e", 0, 0.2194, 0.25], ["In", "8f", 0.1169, 0.2922, 0.6193], ["P", "8f", 0.0785, 0.302, 0.923], ["P", "8f", 0.1774, 0.0325, 0.3572], ["O", "8f", 0.0061, 0.1587, 0.9023], ["O", "8f", 0.0733, 0.4144, 0.0528], ["O", "8f", 0.0877, 0.4369, 0.803], ["O", "8f", 0.1261, 0.1955, 0.4214], ["O", "8f", 0.1405, 0.0055, 0.7186], ["O", "8f", 0.1613, 0.1723, 0.9383], ["O", "8f", 0.2331, 0.4281, 0.6344]], "relaxed_in": "r²SCAN", "starting_structure": "a calculated one from the Open Quantum Materials Database"}, "values": {"refractive_index_at_long_wavelengths": 1.64, "electronic_permittivity": 2.67, "refractive_index_at_589_nm": 1.65, "birefringence_at_long_wavelengths": 0.009, "birefringence_at_589_nm": 0.01, "abbe_number": 72, "onset_of_direct_absorption_at_1_per_μm_eV": 6.78, "onset_above_band_gap_eV": 0.92, "onset_of_direct_absorption_at_10_per_μm_eV": 7.61, "direct_absorption_at_589_nm_per_μm": 0, "efficiency_of_an_ideal_solar_cell_0.5_μm_thick_by_direct_absorption_percent": 0.0}, "ground_state": {"method": "r²SCAN", "program": "dft", "energy_above_hull_meV_per_atom": 0, "magnetic_order": "none"}, "notes_on_the_results": {"notes": ["Every transition is moved up by 1.20 eV, which makes the least direct gap 6.05 eV, as in HSE06. The band gap in HSE06 is 5.85 eV, and without phonons nothing is absorbed between the two.", "The transition across r²SCAN's least direct gap, at Γ, is weak: its Kane energy 2|p|²/m is 0.05 eV, as a mean over polarisations. The first transition at that point whose mean Kane energy is 1 eV or more lies 1.42 eV higher.", "Direct absorption that is under 1 per μm, but can still matter in a thick piece, begins at the least direct gap of 6.05 eV.", "Some polarisation reaches 1 per μm at 6.63 eV, and at 6.86 eV all of them do, a spread of 0.23 eV. The first polarisation lies at 11° from c and the last at 26° from a, 78° apart.", "Up to 13 eV, the mean ε₂, smoothed by 0.1 eV, has peaks of 1.4 at 8.6 eV and 3.2 at 11.3 eV.", "The onsets share the error of HSE06's gap. In our tests on crystals other than halides to which it gave 4 to 6 eV, HSE06 missed 14 measured band gaps by 0.4 eV on average, nearly always too narrow, and 28 edges of absorption by as much, either way."]}, "run_times": {"this_property": ["HSE06 single point with band energies (42 atoms, 12 k-points, bands at 3 k-points): 35 s on 16 vCPUs (AMD EPYC).", "r²SCAN single point with independent-particle optics (42 atoms, 36 k-points, 270 bands, k·p interpolation between the k-points): 49 s on 16 vCPUs (AMD EPYC).", "r²SCAN single point with independent-particle optics (42 atoms, 36 k-points, 1 k-point for the optics, 87 empty bands): 26 s on 16 vCPUs (AMD EPYC).", "Together these used 29 vCPU-minutes."]}}